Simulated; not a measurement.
{"formula": "SiC", "space_group": "P3m1", "property": "second-order optical susceptibility", "method": {"name": "r²SCAN perturbation theory to third order, for the electrons at low frequency with the ions held", "program": "The DFT code, with our own scripts for the figures over directions", "known_error": "In our tests on 17 crystals with gaps over 1.5 eV in r²SCAN, a main entry was typically 15% from the one measured with infrared light and at worst 3 times it, in NaNO₂, and small entries were far rougher."}, "notes": ["The response has local fields but no excitons, and keeps r²SCAN's own gap, which is about 2.7 eV on its k-mesh, though a mesh can miss the band edges.", "d is half of χ⁽²⁾, in Voigt's notation with x along a and z along c. Symmetry, and Kleinman's at low frequency, gives the entries that aren't listed, and all change sign in the inverted crystal.", "A powder's d is Kurtz and Perry's root mean square over orientations, which ignores phase matching. The largest d is a size, without its sign.", "Miller's ratio is the powder's d over the cube of the mean linear susceptibility.", "The remaining notes are on the crystal's structure and ground state.", "The gap in r²SCAN is typically 20 to 30% too narrow, by our tests."], "values": {"powder_d_pm_per_V": 5.97, "largest_d_with_pump_and_harmonic_polarised_alike_pm_per_V": 9.62, "light_polarised_for_that_d": "along c", "d_pm_per_V": {"d33": 9.62, "d31": -5.76, "d22": 1.28}, "refractive_indices_for_light_polarised": {"across c": 2.557, "along c": 2.601}, "miller_ratio_pm_per_V": 0.034}, "measured": ["Measured on SiC (hexagonal, P63mc): refractive index 2.6916 (at 488 nm, in the basal plane, 298 K).", "Measured on SiC (moissanite, P63mc): refractive index 2.654 (single crystal, at 755 nm, along c).", "Measured on SiC (phase not stated): refractive index 2.68 (at 496 nm, in the basal plane).", "Measured on SiC (carborundum): refractive index 2.697 (at 589 nm, along c).", "Measured on SiC (4H, P63mc): refractive index 2.6874 (at 671 nm, along c)."], "structure": {"cell": {"a": 3.078, "c": 47.85}, "sites": [["Si", "1a", 0, 0, 0], ["Si", "1a", 0, 0, 0.1053], ["Si", "1a", 0, 0, 0.2106], ["Si", "1a", 0, 0, 0.3159], ["Si", "1a", 0, 0, 0.5264], ["Si", "1a", 0, 0, 0.6842], ["Si", "1a", 0, 0, 0.8947], ["Si", "1b", "1/3", "2/3", 0.0527], ["Si", "1b", "1/3", "2/3", 0.2632], ["Si", "1b", "1/3", "2/3", 0.4211], ["Si", "1b", "1/3", "2/3", 0.6316], ["Si", "1b", "1/3", "2/3", 0.7368], ["Si", "1b", "1/3", "2/3", 0.8421], ["Si", "1c", "2/3", "1/3", 0.1579], ["Si", "1c", "2/3", "1/3", 0.3684], ["Si", "1c", "2/3", "1/3", 0.4737], ["Si", "1c", "2/3", "1/3", 0.579], ["Si", "1c", "2/3", "1/3", 0.7895], ["Si", "1c", "2/3", "1/3", 0.9474], ["C", "1a", 0, 0, 0.0395], ["C", "1a", 0, 0, 0.1447], ["C", "1a", 0, 0, 0.25], ["C", "1a", 0, 0, 0.3553], ["C", "1a", 0, 0, 0.5659], ["C", "1a", 0, 0, 0.7238], ["C", "1a", 0, 0, 0.9342], ["C", "1b", "1/3", "2/3", 0.0922], ["C", "1b", "1/3", "2/3", 0.3028], ["C", "1b", "1/3", "2/3", 0.4607], ["C", "1b", "1/3", "2/3", 0.671], ["C", "1b", "1/3", "2/3", 0.7763], ["C", "1b", "1/3", "2/3", 0.8816], ["C", "1c", "2/3", "1/3", 0.1975], ["C", "1c", "2/3", "1/3", 0.4079], ["C", "1c", "2/3", "1/3", 0.5132], ["C", "1c", "2/3", "1/3", 0.6185], ["C", "1c", "2/3", "1/3", 0.8291], ["C", "1c", "2/3", "1/3", 0.987]], "relaxed_in": "r²SCAN", "starting_structure": "a measured one from the Crystallography Open Database"}, "ground_state": {"method": "r²SCAN", "program": "dft", "energy_above_hull_meV_per_atom": 0, "magnetic_order": "none"}, "run_times": {"this_property": ["r²SCAN DFPT Raman tensors and χ⁽²⁾ with their ground state (38 atoms, 25 k-points, 169-point k-mesh for the density and further k-points of its own for the field's response): 3.3 min on 16 vCPUs (AMD EPYC)."]}}